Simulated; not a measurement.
{"formula": "Ti3AlO", "space_group": "Pm-3m", "property": "orbital make-up of the electronic states", "method": {"name": "r²SCAN, with Löwdin's projections of the states", "program": "our DFT code", "known_error": "In our tests on 61 crystals, our DFT code and VASP agreed within 0.05 eV on a centre and 1 point on a share nine times in ten, but another choice of orbitals often changes a share by 10 to 60% of itself, and typically moves a centre by 0.1 eV, or by 0.3 for an early metal's d and 0.7 for a metal's p."}, "notes": ["Our DFT code projects the states on free atoms' orbitals, made orthogonal by Löwdin's method, and our own script averages over energy, so counts and shares are approximate.", "A shell's centre is the mean energy of the middle 80% of its filled states, over all its element's atoms, and its marks are the means around their 10% and 90% points. Its count includes its share of the bonds, so a formally empty shell has one too.", "What a shell has below the lowest energy that is counted, as in the 2s bands of N, O and F, is left out, so its count can be short.", "Energies are from the Fermi level, and states are counted down to −12 eV. A shell may have gaps between its marks, so its centre is a mean and needn't be a level. Weight in a distant band can pull a mark far out, and the centre too.", "Densities of states are of both spins, and are converged to about 5%, except beside narrow peaks and in dips. Those at the Fermi level are averaged over about 0.1 eV, so beside a steep edge they take in its tail.", "The rest of the states lies in shells that aren't named, such as most elements' outer s, or in no orbital, as between the atoms. Most metals' empty p shells aren't projected on, so their neighbours' counts and shares take in part of that weight."], "caution": "The crystal's structure or ground state is in some doubt; see the notes after the results.", "structure": {"cell": {"a": 4.107}, "sites": [["Ti", "3c", 0, 0.5, 0.5], ["Al", "1a", 0, 0, 0], ["O", "1b", 0.5, 0.5, 0.5]], "relaxed_in": "r²SCAN", "starting_structure": "a calculated one from the Open Quantum Materials Database"}, "values": {"filled_shells": {"Ti 3d": {"electrons_per_atom": 2.9, "centre_eV": -1.81, "lower_mark_eV": -6.4, "upper_mark_eV": -0.2}, "Al 3p": {"electrons_per_atom": 2.6, "centre_eV": -2.72, "lower_mark_eV": -4.6, "upper_mark_eV": -1.8}, "O 2p": {"electrons_per_atom": 4.9, "centre_eV": -7.88, "lower_mark_eV": -8.7, "upper_mark_eV": -6.7}}, "states_at_the_fermi_level_per_eV_per_atom": 0.99, "mean_states_per_eV_per_atom_in_ranges_from_the_fermi_level": {"−1.5 to 0 eV": 0.6, "−0.3 to 0 eV": 1.07, "0 to 0.3 eV": 0.9, "0 to 1.5 eV": 0.88}, "shares_at_the_fermi_level_percent": {"Ti 3d": 90, "Al 3p": 3, "O 2p": 2, "the rest": 6}, "states_at_the_fermi_level_per_eV_per_atom_of_its_element": {"Ti 3d": 1.47, "Al 3p": 0.13, "O 2p": 0.096}}, "ground_state": {"method": "r²SCAN", "program": "our DFT code", "energy_above_hull_meV_per_atom": 85, "magnetic_order": "ferromagnetic", "kind_of_order_is_decided_in_this_method": false}, "notes_on_the_results": {"notes": ["Within 1.5 eV of the Fermi level the density of states, per eV and atom and averaged over about 0.1 eV, is highest (1.19) at +0.60 eV. It stays above half of that from −0.68 to +1.03 eV. Within 1.5 eV of the Fermi level it is lowest (0.28) at the lower end of that range.", "The remaining notes are on the crystal's structure and ground state.", "Another structure of this formula, one from OQMD in space group Cmcm, lies 83 meV per atom below the crystal.", "The magnetic order is undecided, since the lowest states are too close to rank with confidence. DFT often gives a metal weak moments that the real one lacks, so this one's may not be real."]}, "run_times": {"this_property": ["Our DFT code, r²SCAN single point with density of states (5 atoms, 9×9×9 k-mesh, 16×16×16 k-mesh for the density of states, spin-polarised): 20 s on 4 vCPUs (AMD EPYC)."]}}